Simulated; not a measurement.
{"formula": "CrU2S6", "space_group": "P2_1/c", "property": "orbital make-up of the electronic states", "method": {"name": "r²SCAN, with Löwdin's projections of the states", "program": "our DFT code", "known_error": "In our tests on 61 crystals, our DFT code and VASP agreed within 0.05 eV on a centre and 1 point on a share nine times in ten, but another choice of orbitals often changes a share by 10 to 60% of itself, and typically moves a centre by 0.1 eV, or by 0.3 for an early metal's d and 0.7 for a metal's p."}, "notes": ["Our DFT code projects the states on free atoms' orbitals, made orthogonal by Löwdin's method, and our own script averages over energy, so counts and shares are approximate.", "A shell's centre is the mean energy of the middle 80% of its filled states, over all its element's atoms, and its marks are the means around their 10% and 90% points. Its count includes its share of the bonds, so a formally empty shell has one too.", "Energies are from the Fermi level, and states are counted down to −12 eV, or −17 for Cr 3d, U 6d and S 3p. A shell may have gaps between its marks, so its centre is a mean and needn't be a level. Weight in a distant band can pull a mark far out, and the centre too.", "In reality the 5f states of U are much changed by spin–orbit coupling and by correlation, which are left out, so their figures are only a rough guide.", "Densities of states are of both spins, and are converged to about 5%, except beside narrow peaks and in dips. Those at the Fermi level are averaged over about 0.1 eV, so beside a steep edge they take in its tail.", "The rest of the states lies in shells that aren't named, such as most elements' outer s, or in no orbital, as between the atoms. Most metals' empty p shells aren't projected on, so their neighbours' counts and shares take in part of that weight.", "The d shell of U is wide enough to take in part of the neighbours' states, so its weight in the filled states and at the Fermi level can be too high.", "The remaining notes are on the crystal's structure and ground state.", "A partly filled 5f shell has several states in r²SCAN, and a calculation can end in one that is up to 0.1 eV per atom above the lowest, with another gap and another ranking of the magnetic orders.", "The ground state's moments on uranium are the spins alone, without the orbital moments that spin–orbit coupling brings. The real moments on uranium, and their order, may be quite different, or they may vanish.", "r²SCAN puts the filled 5f levels of uranium too high and the empty ones too low, which can close a gap, and then makes its magnetic order unreliable.", "Without a U, r²SCAN can turn an insulating sulfide or selenide with moments into a metal, as r²SCAN did GaV₄S₈ in our tests, though most such metals had no gap in HSE06 either.", "r²SCAN can give a metal moments that are too large, or that the real one lacks, and can choose the wrong order."], "structure": {"cell": {"a": 6.044, "b": 6.954, "c": 10.527, "beta": 124.05}, "sites": [["Cr", "2a", 0, 0, 0], ["U", "4e", 0.3034, 0.1195, 0.7525], ["S", "4e", 0.1136, 0.0388, 0.2525], ["S", "4e", 0.2167, 0.6913, 0.0622], ["S", "4e", 0.386, 0.1718, 0.0572]], "relaxed_in": "r²SCAN", "starting_structure": "a calculated one from the Alexandria database"}, "values": {"filled_shells": {"Cr 3d": {"electrons_per_atom": 4.8, "centre_eV": -2.5, "lower_mark_eV": -5.5, "upper_mark_eV": -0.8}, "U 6d": {"electrons_per_atom": 2.5, "centre_eV": null, "lower_mark_eV": null, "upper_mark_eV": -1.8}, "U 5f": {"electrons_per_atom": 2.8, "centre_eV": -1.01, "lower_mark_eV": -3.0, "upper_mark_eV": -0.2}, "S 3p": {"electrons_per_atom": 4.4, "centre_eV": -2.9, "lower_mark_eV": -4.8, "upper_mark_eV": -1.1}}, "states_at_the_fermi_level_per_eV_per_atom": 0.39, "mean_states_per_eV_per_atom_in_ranges_from_the_fermi_level": {"−1.5 to 0 eV": 0.8, "−0.3 to 0 eV": 0.52, "0 to 0.3 eV": 0.33, "0 to 1.5 eV": 0.88}, "shares_at_the_fermi_level_percent": {"U 5f": 70, "S 3p": 22, "Cr 3d": 3, "U 6d": 2, "the rest": 2}, "states_at_the_fermi_level_per_eV_per_atom_of_its_element": {"Cr 3d": 0.12, "U 6d": 0.042, "U 5f": 1.25, "S 3p": 0.13}}, "ground_state": {"method": "r²SCAN", "program": "our DFT code", "energy_above_hull_meV_per_atom": 37, "magnetic_order": "ferromagnetic"}, "notes_on_the_results": {"notes": ["Part of U 6d lies far down, among the s bands, which pull its lower mark down to −12.6 eV, and can pull its centre too, which comes out at −5.21 eV, so neither is given as a value.", "Within 1.5 eV of the Fermi level the density of states, per eV and atom and averaged over about 0.1 eV, is highest (1.81) at +1.45 eV. Within 1.5 eV of the Fermi level it is lowest (0.079) at +0.40 eV."]}, "run_times": {"this_property": ["Our DFT code, r²SCAN single point with density of states (18 atoms, 120 k-points, 880-point k-mesh for the density of states, spin-polarised): 5.1 min on 16 vCPUs (Intel Xeon)."]}}